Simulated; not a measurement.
{"formula": "MgCd7Te8", "space_group": "F-43m", "property": "Pockels effect", "method": {"name": "r²SCAN perturbation theory for χ⁽²⁾, the Raman tensors and the Born charges, and r²SCAN+rVV10 finite displacements for the vibrations at Γ, in a clamped cell at 0 K and at low optical frequency", "program": "The DFT code, with our own scripts for combining those by Veithen, Gonze and Ghosez's formula", "known_error": "In our tests on three crystals whose gaps in r²SCAN are under 1.5 eV, CdSe's r was 0.9 times the measured one, GaAs's 1.4 times, and CuCl's had the wrong sign."}, "notes": ["r is in Voigt's notation, with x, y and z along a, b and c. Symmetry gives the entries that aren't listed, and all change sign in the inverted crystal.", "Each largest value is over all polarisations of the light and directions of the field. The field's sense, which isn't given, is the one that makes r positive, and its parts' signs follow that.", "A field E changes the refractive index n by −n³rE/2.", "A direction in square brackets is a lattice vector's.", "The values leave out spin–orbit coupling.", "The remaining notes are on the crystal's structure and ground state.", "The gap in r²SCAN+rVV10 is typically 20 to 30% too narrow, by our tests.", "With spin–orbit coupling a gap in r²SCAN+rVV10 is usually too narrow, so it needn't be nearer the real one than the gap without."], "caution": "The crystal's structure or ground state is in some doubt; see the notes after the results.", "values": {"largest_r_pm_per_V": 5.86, "largest_n3r_pm_per_V": 110, "largest_n3r_over_the_permittivity_along_the_field_pm_per_V": 11.1, "of_the_largest_r": {"light_polarised": "along [111]", "field": "along [111]", "electrons_part_pm_per_V": 5.05, "ions_part_pm_per_V": 0.81, "clamped_permittivity_along_the_field": 9.94, "vibrations_that_give_most": [{"frequency_cm-1": 141, "part_pm_per_V": 0.52, "kinetic_energy": "51% on Cd and 49% on Te"}, {"frequency_cm-1": 39, "part_pm_per_V": 0.17, "kinetic_energy": "55% on Te and 38% on Cd"}]}, "r_pm_per_V": {"r41": -5.08}, "electrons_parts_pm_per_V": {"r41": -4.38}, "ions_parts_pm_per_V": {"r41": -0.7}, "refractive_index": 2.66}, "structure": {"cell": {"a": 13.013}, "sites": [["Mg", "4a", 0, 0, 0], ["Cd", "4b", 0.5, 0.5, 0.5], ["Cd", "24g", 0.0007, 0.25, 0.25], ["Te", "16e", 0.1236, 0.1236, 0.1236], ["Te", "16e", 0.625, 0.625, 0.625]], "relaxed_in": "r²SCAN+rVV10", "starting_structure": "an ordered model of a disordered alloy, made by putting other elements into a structure from the Materials Project or the Crystallography Open Database and relaxing it with the learned potential PET-OMat"}, "ground_state": {"method": "r²SCAN+rVV10", "program": "dft", "energy_above_hull_meV_per_atom": 1, "magnetic_order": "none"}, "notes_on_the_results": {"notes": ["The electrons' response keeps r²SCAN's own gap, which is about 1.4 eV on its k-mesh, though a mesh can miss the band edges. The cell is clamped, as above its acoustic resonances, so the part that a piezoelectric strain adds is left out.", "The product n³r is largest for about the same light and field as r.", "The ratio of n³r to the clamped permittivity along the field is largest for about the same light and field as r.", "The remaining notes are on the crystal's structure and ground state.", "The ground state's band edges weren't searched for again with spin–orbit coupling, so its gap with that may be too wide."]}, "run_times": {"this_property": ["r²SCAN DFPT Raman tensors and χ⁽²⁾ with their ground state (16 atoms, 3×3×3 k-mesh, 5×5×5 k-mesh for the density and further k-points of its own for the field's response): 16 min on 16 vCPUs (AMD EPYC).", "r²SCAN+rVV10 finite-difference Γ-point phonons with their ground state (16 atoms, 4×4×4 k-mesh): 10 min on 4 vCPUs (Intel Xeon 6975P-C).", "r²SCAN DFPT permittivity and Born charges with their ground state (16 atoms, 4×4×4 k-mesh, further k-points of its own for the field's response): 8.3 min on 4 vCPUs (Intel Xeon Platinum 8375C).", "Together these used 5.5 vCPU-hours."]}}